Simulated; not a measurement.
{"formula": "NiV5(PO4)6", "space_group": "P1", "property": "band gap and magnetic moments under pressure", "method": {"name": "r²SCAN+U (U = 2.4 eV on Ni and 1 eV on V), from cells of slightly less and more volume with the shape and atoms relaxed, at 0 K", "program": "dft", "known_error": "In our tests of r²SCAN on nine mostly stiff crystals without moments, the gap's dE/d ln V was on average 1.0 eV from the measured one and its dE/dP 7 meV per GPa, though a soft crystal's error per GPa can be many times that, and those tests say nothing of a magnet's slopes."}, "notes": ["The remaining notes are on the crystal's structure and ground state.", "In our tests on oxides, the gap in r²SCAN with a U missed measured ones by 0.5 eV on average, and was about as often too wide as too narrow.", "r²SCAN+U can choose the wrong magnetic order, or give one to a crystal that really has none.", "With a U, an order of the d orbitals can distort a crystal far more than it really does."], "caution": "The crystal's structure or ground state is in some doubt; see the notes after the results.", "values": {"gap_slope_with_pressure_meV_per_GPa": null, "gap_slope_with_log_volume_eV": null, "least_direct_gap_slope_with_log_volume_eV": null, "log_moment_slope_with_log_volume": null, "hydrostatic_bulk_modulus_GPa": null}, "structure": {"cell": {"a": 8.322, "b": 8.341, "c": 8.409, "alpha": 61.24, "beta": 61.39, "gamma": 61.6}, "sites": [["Ni", "1a", 0, 0, 0], ["V", "1a", 0.1412, 0.1411, 0.1425], ["V", "1a", 0.2851, 0.2812, 0.2845], ["V", "1a", 0.4967, 0.4975, 0.4997], ["V", "1a", 0.6409, 0.6386, 0.6423], ["V", "1a", 0.7863, 0.7848, 0.7869], ["P", "1a", 0.0961, 0.3922, 0.6886], ["P", "1a", 0.1871, 0.8924, 0.601], ["P", "1a", 0.3926, 0.6872, 0.1004], ["P", "1a", 0.5974, 0.184, 0.8934], ["P", "1a", 0.6877, 0.0977, 0.3948], ["P", "1a", 0.8924, 0.5975, 0.187], ["O", "1a", 0.0274, 0.8204, 0.6443], ["O", "1a", 0.0495, 0.3933, 0.1975], ["O", "1a", 0.092, 0.2392, 0.8872], ["O", "1a", 0.1338, 0.3267, 0.533], ["O", "1a", 0.1607, 0.9547, 0.7523], ["O", "1a", 0.1956, 0.0508, 0.3992], ["O", "1a", 0.2395, 0.888, 0.0942], ["O", "1a", 0.2547, 0.4731, 0.635], ["O", "1a", 0.3232, 0.5311, 0.1375], ["O", "1a", 0.3891, 0.7324, 0.5713], ["O", "1a", 0.3931, 0.1919, 0.05], ["O", "1a", 0.471, 0.6335, 0.2577], ["O", "1a", 0.5335, 0.1357, 0.3236], ["O", "1a", 0.5518, 0.7052, 0.9004], ["O", "1a", 0.5692, 0.3864, 0.7339], ["O", "1a", 0.6329, 0.255, 0.4739], ["O", "1a", 0.6427, 0.0252, 0.8219], ["O", "1a", 0.7068, 0.8959, 0.5524], ["O", "1a", 0.7322, 0.5682, 0.3886], ["O", "1a", 0.748, 0.1572, 0.9588], ["O", "1a", 0.8224, 0.6413, 0.0281], ["O", "1a", 0.888, 0.0955, 0.2404], ["O", "1a", 0.8941, 0.5526, 0.7078], ["O", "1a", 0.9574, 0.7489, 0.1606]], "relaxed_in": "r²SCAN+U (U = 2.4 eV on Ni and 1 eV on V)", "starting_structure": "a calculated one from the Materials Project"}, "ground_state": {"method": "r²SCAN+U", "program": "dft", "energy_above_hull_meV_per_atom": 62, "band_gap_eV": 0.23, "magnetic_order": "ferrimagnetic", "kind_of_order_is_decided_in_this_method": false}, "notes_on_the_results": {"notes": ["Under pressure the cell has a strain that costs next to nothing, so no slope is given.", "The remaining notes are on the crystal's structure and ground state.", "The crystal's structure is within 0.1 Å of space group R3.", "The crystal's relaxation began in space group R3 with 36 atoms in the primitive cell, and didn't keep that symmetry.", "The magnetic order is undecided, since the lowest states are too close to rank with confidence."]}, "run_times": {"this_property": ["r²SCAN+U relaxation in a fixed cell, 7 runs (36 atoms, 5×5×5 k-mesh, spin-polarised): from 4.1 min (1 step) to 24 min (11 steps) on 16 vCPUs (Intel Xeon), summing to 1.9 h."]}}